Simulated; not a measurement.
{"film": "hydrogenated amorphous carbon (a-C:H) with 36% H", "guest": "Sr", "method": "Plane-wave PAW DFT in our DFT code, at Γ, in fixed periodic cells with one added atom of the guest. Many starts were proposed by a learned potential, and r²SCAN found every structure here, with a cutoff of 330 eV, coarse grids and a held total spin. Energies are single points at those structures, with a free spin and the program's search for lower electronic states, in r²SCAN, r²SCAN+rVV10 and PBEsol at 570 eV, and in HSE06 and DD-PBE0 at 510 eV. (The cutoffs are smooth, and the program's warnings quote their upper ends, 10% higher.) Another method may prefer another site, spin or path than r²SCAN's. DD-PBE0 is PBE0 with 1/ε∞ of exact exchange, here 0.27. A full shell with a wide gap was tested for a magnetic state only in r²SCAN. There is no spin–orbit coupling, and no thermal or zero-point term. A cell's highest filled and lowest empty Kohn–Sham levels are given where they lie at the guest, shifted for its images, which can put them outside the gap.", "cells": "The film is modelled by 5 periodic cells, with no surface, which were chosen from 12 for a low energy and a wide gap. Each was built from chosen groups, with no dangling bond, by Wooten, Winer and Weaire's bond switching on our own rough springs, at a chosen 1.75 g/cm³, so its chemistry is assumed, and a deposited film has more defects. The learned potential PET-MAD-S 1.6 then relaxed each, with or without a brief anneal, and kept whichever of 20 or more local disturbances lowered it, and r²SCAN+rVV10 relaxed it to zero stress. This record uses 2 of them.", "check_against_measurements": "We found no measured energy of solution or charge level to check these against. Ten ions' bonds in silica, two silicate glasses and As₂Se₃ were a mean of 3.7% from those in X-ray absorption, and mostly too long, which missed our mark of 3%. The measured ions have compensating charges nearby, which these lack, and six are in a glass of another composition.", "known_errors": "Cells scatter by a median 0.14 eV, and in 10 trials another seed's first search moved the stablest energy by a mean of 0.15 eV (each about 6% of a typical one), and at worst by 0.65 eV. In cells four times as large, 9 energies at charge +1 moved by a mean of 0.02 eV (about 1%), 16 at +2 by 0.10 eV (2%), and 10 at higher charges by 0.25 eV (5%), and at worst by 0.53 eV. About a tenth of charged sites have a potential that is centred away from the guest, and can be further off. VASP's r²SCAN, at the same structures, differed from 21 energies of solution by a mean of 0.04 eV (1.5%). A search twice as hard found a site over 0.1 eV lower for 16 of 81 charges, and ended that much higher for 3. Real films have rarer and deeper sites, and other defects, than a few small cells do, and their density may differ.", "film_alone": {"atoms_in_a_cell": {"C": 96, "H": 54}, "density_g_per_cm3": 1.75, "r²SCAN_permittivity_at_Γ_as_a_median_of_three_cells": {"static": 3.82, "optical": 3.73}, "gap_at_Γ_eV": {"r²SCAN": 2.42, "r²SCAN+rVV10": 2.41, "PBEsol": 2.22, "HSE06": 3.15, "DD-PBE0": 4.03}}, "definitions": "An energy of solution is that of moving one atom from its own crystal (fcc Sr, relaxed in each semilocal method on a dense mesh), or from the vacuum, to the lowest site found in a cell. Any electrons go to or from the middle of that method's gap. A real contact sets another Fermi level, and each eV higher adds the charge × 1 eV, so a negative energy needn't mean that the metal dissolves. A charge is the whole cell's, and needn't be the guest's oxidation state. Its images are corrected by Kumagai and Oba's scheme. Charges from 0 to +2 were tried. A learned potential relaxed over 100 starts in a cell, in its voids and its bonds, and at each charge r²SCAN relaxed the lowest few and some others. The guest replaces no atom, so a slow reaction with the film could end lower. A charge has values only if r²SCAN leaves no loose electron, hole or spin in the film in at least half of the cells, though the film's own bonds may take up or give a pair of electrons. A level under 0 or over the gap lies in a band. Two of the film's atoms count as bonded up to 0.33 Å over their covalent radii's sum, unless both are Si, Ge, B or P and they share two or more N, O or C neighbours. A bond is listed as broken or made only if their distance also changes by over 0.5 Å, and a metal's contacts with metals, Si or Ge aren't listed.", "stablest_charge_at_mid-gap": {"r²SCAN": "0", "r²SCAN+rVV10": "0", "PBEsol": "0", "HSE06": "0", "DD-PBE0": "0"}, "its_mean_energy_of_solution_eV": {"from_its_crystal": {"r²SCAN+rVV10": 0.07}, "from_the_free_atom": {"r²SCAN+rVV10": -1.91, "PBEsol": -1.48, "HSE06": -0.85, "DD-PBE0": -0.84}}, "mean_charge_levels_over_the_valence_edge_eV": {"r²SCAN": {"+2/+1": 0.13, "+1/0": 1.16}, "r²SCAN+rVV10": {"+2/+1": 0.13, "+1/0": 1.14}, "PBEsol": {"+2/+1": 0.03, "+1/0": 0.98}, "HSE06": {"+2/+1": 0.53, "+1/0": 1.54}, "DD-PBE0": {"+2/+1": 0.97, "+1/0": 1.99}}, "methods_agree_on": {"the_stablest_charge": true, "the_sign_from_its_crystal": true, "the_sign_from_the_free_atom": true}, "by_charge": {"0": {"mean_from_its_crystal_eV": {"r²SCAN+rVV10": 0.07}, "mean_from_the_free_atom_eV": {"r²SCAN+rVV10": -1.91, "PBEsol": -1.48, "HSE06": -0.85, "DD-PBE0": -0.84}, "r²SCAN_lowest_sites": {"cell 1": {"film's_bonds_changed": {"broken": {"C–H": 1}, "made": {"C–H": 1}}, "neighbours_Å": "H 2.49, C 2.54, H 2.57, C 2.57, C 2.65, H 2.67, H 2.75", "guest's_Bader_charge_e": 1.38, "cell's_moment_μB": 0, "highest_filled_level": {"over_the_film's_valence_edge_eV": 1.8, "share_on_the_guest": 0.1}, "atoms_within_3.6_Å_of_the_guest_xyz": "H -1.00 2.28 0.00; C -1.88 0.87 1.46; H -0.89 1.38 -1.97; C -2.10 -0.55 1.37; C 0.42 1.24 2.31; H -1.41 -1.44 -1.75; H 0.75 2.04 1.63; H -0.01 -1.88 2.01; C -2.01 1.90 0.37; C 1.17 0.13 2.60; C -1.91 0.98 -1.96; H 0.55 -2.88 0.44; C -2.64 1.32 -0.89; H 2.69 -1.49 0.75; H 1.24 -0.56 -2.88; H -0.33 -1.05 -3.08; H 0.66 1.22 -3.04; C -1.36 -1.27 -2.84; C -0.43 -1.74 3.01; C -1.89 -1.28 2.73; C 2.55 -0.27 2.49"}, "cell 2": {"from_its_crystal_eV": -0.04, "film's_bonds_changed": {"broken": {"C–H": 1}}, "neighbours_Å": "H 2.23, H 2.45, C 2.66, C 2.72, C 2.76, C 3.17", "guest's_Bader_charge_e": 1.51, "cell's_moment_μB": 0, "atoms_within_3.6_Å_of_the_guest_xyz": "H 2.10 -0.16 0.73; H 0.36 1.58 -1.85; C -1.87 -1.90 -0.07; C -1.47 -0.23 2.27; C -0.93 -1.55 2.09; C 0.02 2.51 -1.39; C -2.75 -0.80 0.30; C -1.21 -2.45 1.12; C -2.60 -0.02 1.44; C -1.47 -2.28 -1.36; C -2.45 1.86 -0.76; H 1.17 -2.90 1.10; H 2.41 2.27 0.17; C -2.92 0.78 -1.44; H -0.72 -3.05 -1.41; C -1.52 -0.49 -3.08; C -1.48 2.84 -1.48"}}}, "+1": {"mean_from_its_crystal_eV": {"r²SCAN+rVV10": 0.14, "PBEsol": 0.46}, "mean_from_the_free_atom_eV": {"r²SCAN+rVV10": -1.84, "PBEsol": -1.35, "HSE06": -0.81, "DD-PBE0": -0.83}, "r²SCAN_lowest_sites": {"cell 1": {"charge_correction_in_that_eV": 0.62, "film's_bonds_changed": {"broken": {"C–H": 1}, "made": {"C–H": 1}}, "neighbours_Å": "H 2.60, C 2.62, H 2.62, C 2.62, H 2.85, H 2.85", "guest's_Bader_charge_e": 1.53, "cell's_moment_μB": 1.0, "guest's_Hirshfeld_moment_μB": 0.15, "highest_filled_level": {"over_the_film's_valence_edge_eV": 0.48, "share_on_the_guest": 0.12}, "atoms_within_3.6_Å_of_the_guest_xyz": "H -0.86 2.24 -1.00; C -2.26 -1.26 0.42; H 0.97 -1.81 -1.63; C -1.47 -2.14 -0.36; H -0.71 -2.66 0.23; H 1.38 -0.29 -2.47; H -1.35 2.40 0.72; C -2.07 -1.04 1.84; C 0.84 -1.25 -2.56; H -1.81 1.12 2.14; C -0.61 -1.05 -2.85; C -0.98 2.94 -0.15; H 2.59 1.22 -1.22; H -3.04 -0.69 -0.09; H -0.69 1.07 -3.15; C -1.20 0.11 -3.21; H 1.23 -0.83 3.09; C -2.41 0.28 2.53; C 0.38 3.56 0.16"}, "cell 2": {"from_its_crystal_eV": 0.03, "charge_correction_in_that_eV": 0.62, "film's_bonds_changed": {"broken": {"C–H": 1}, "made": {"C–H": 1}}, "neighbours_Å": "H 2.44, C 2.61, C 2.73, C 2.81, C 2.84, C 3.02, C 3.07, C 3.08", "guest's_Bader_charge_e": 1.55, "cell's_moment_μB": 1.0, "guest's_Hirshfeld_moment_μB": 0.05, "atoms_within_3.6_Å_of_the_guest_xyz": "H 0.06 2.37 0.59; C -1.76 -1.92 0.22; C -2.56 -0.77 0.55; C 0.12 2.74 -0.44; C -1.26 -0.16 2.50; C -0.68 -1.50 2.31; C -1.01 -2.41 1.33; C -2.40 0.03 1.69; C -2.29 1.92 -0.44; C -1.27 -0.43 -2.76; C -2.72 0.86 -1.15; C -1.59 -2.57 -1.18; H -0.57 -2.97 -1.22; C -1.30 2.93 -1.02; H 1.38 -2.88 1.30; C -2.33 0.64 -2.58; H 2.65 2.30 0.58; C -1.86 -1.79 -2.48; C 1.32 3.25 -0.80; C -3.56 -0.24 -0.45"}}}, "+2": {"mean_from_its_crystal_eV": {"r²SCAN+rVV10": 1.2, "PBEsol": 1.54}, "mean_from_the_free_atom_eV": {"r²SCAN+rVV10": -0.77, "PBEsol": -0.28, "HSE06": 0.24, "DD-PBE0": 0.21}, "r²SCAN_lowest_sites": {"cell 1": {"charge_correction_in_that_eV": 2.11, "film's_bonds_changed": {"broken": {"C–H": 1}, "made": {"C–H": 1}}, "neighbours_Å": "H 2.51, H 2.72, H 2.73, H 2.76, C 2.93, C 3.03", "guest's_Bader_charge_e": 1.67, "cell's_moment_μB": 0, "atoms_within_3.6_Å_of_the_guest_xyz": "H -1.01 2.03 -1.08; H -0.60 -2.65 -0.05; H -1.49 2.18 0.66; H 0.87 -2.01 -1.68; H 1.26 -0.50 -2.54; C -1.59 -2.38 -0.44; C -2.38 -1.66 0.38; C -1.11 2.72 -0.21; H -1.91 0.90 2.07; H 2.48 0.98 -1.28; C -2.09 -1.29 1.79; C 0.72 -1.46 -2.62; C -0.73 -1.26 -2.92; C 0.26 3.32 0.10; C 2.48 1.49 1.69; H 1.98 1.04 2.55; H 1.12 -1.08 3.03; H -0.82 0.85 -3.23; C -2.49 0.04 2.44; H 0.23 2.76 2.19; C -1.32 -0.11 -3.29; H 1.51 1.82 -2.66"}, "cell 2": {"from_its_crystal_eV": 1.08, "charge_correction_in_that_eV": 2.1, "film's_bonds_changed": {"broken": {"C–H": 1}, "made": {"C–H": 1}}, "neighbours_Å": "H 2.48, C 2.67, C 2.86, C 3.04, C 3.04, C 3.06, C 3.10", "guest's_Bader_charge_e": 1.61, "cell's_moment_μB": 0}}}}, "doubts": ["Some of these results are doubtful; see the notes after them."], "notes_on_the_results": {"doubts": ["No lower charge than the stablest was tried.", "At charge 0 in cell 1, the film ends 0.65 eV lower in r²SCAN once the guest is taken out again, and that gain isn't counted.", "At charge 0 in cell 2, a site that was lower only by the film's own settling was passed over.", "At charge +1 in cell 1, the film ends 1.11 eV lower in r²SCAN once the guest is taken out again, and that gain isn't counted.", "At charge +1 in cell 2, the film ends 0.69 eV lower in r²SCAN once the guest is taken out again, and that gain isn't counted.", "At charge +2 in cell 1, the film ends 1.11 eV lower in r²SCAN once the guest is taken out again, and that gain isn't counted.", "At charge +2 in cell 2, the film ends 0.69 eV lower in r²SCAN once the guest is taken out again, and that gain isn't counted."]}, "run_times": ["the guest's starting places, by geometry alone, 2 runs: 20 to 29 s each on 4 vCPUs (AMD EPYC 9755).", "relaxations with a learned potential, and not DFT, 12 runs (151 atoms): 9 to 35 s each on one shared H100.", "relaxations at each charge, in r²SCAN at the searches' cutoff, in our DFT code, 2 runs (151 atoms): 67 to 81 s each on one H100.", "single points in r²SCAN, then r²SCAN+rVV10, then PBEsol, with the search for lower states, in our DFT code, 8 runs (150 to 151 atoms): 64 to 277 s each on 8 vCPUs (AMD EPYC, AMD EPYC 9755).", "single points in HSE06, then DD-PBE0, with the search for lower states, in our DFT code, 2 runs (150 atoms): 14 s each on one H200.", "relaxations of the film with the guest taken out, in r²SCAN at the searches' cutoff, in our DFT code, 6 runs (150 atoms): 76 to 226 s each on 4 vCPUs (AMD EPYC 9755).", "single points in r²SCAN, with the search for lower states, in our DFT code, 5 runs (150 atoms): 64 to 172 s each on 8 vCPUs (AMD EPYC 9755).", "single points in HSE06, then DD-PBE0, with the search for lower states, in our DFT code, 6 runs (151 atoms): 12 to 43 s each on one H100.", "relaxations at each charge, in r²SCAN at the searches' cutoff, in our DFT code (151 atoms): 118 s on 4 vCPUs (AMD EPYC 9755).", "the free atom in r²SCAN, in our DFT code (1 atoms): 42 s on 8 vCPUs (AMD EPYC).", "the free atom in r²SCAN+rVV10, in our DFT code (1 atoms): 44 s on 8 vCPUs (AMD EPYC).", "the free atom in PBEsol, in our DFT code (1 atoms): 8 s on 8 vCPUs (AMD EPYC).", "the free atom in HSE06, in our DFT code (1 atoms): 36 s on 8 vCPUs (AMD EPYC).", "the free atom in DD-PBE0, in our DFT code (1 atoms): 81 s on 8 vCPUs (Intel Xeon).", "the guest's own crystal, relaxed in r²SCAN, in our DFT code (1 atoms): 41 s on 8 vCPUs (AMD EPYC).", "the guest's own crystal, relaxed in r²SCAN+rVV10, in our DFT code (1 atoms): 44 s on 8 vCPUs (AMD EPYC).", "the guest's own crystal, relaxed in PBEsol, in our DFT code (1 atoms): 12 s on 8 vCPUs (AMD EPYC)."]}